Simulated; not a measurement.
{"formula": "La6MgZn5", "space_group": "Immm", "property": "electron–phonon coupling and superconductivity", "method": {"name": "An attempt at harmonic phonons and their coupling to the electrons by linear response in r²SCAN, without spin–orbit coupling", "program": "dft", "known_error": "In our tests, several metals that have been made had an imaginary phonon in PBEsol, and of the 48 that didn't, three had one in r²SCAN."}, "structure": {"cell": {"a": 5.347, "b": 7.574, "c": 16.071}, "sites": [["La", "4g", 0, 0.2665, 0], ["La", "8l", 0, 0.2425, 0.3277], ["Mg", "2b", 0, 0.5, 0.5], ["Zn", "2c", 0.5, 0.5, 0], ["Zn", "4i", 0, 0, 0.1542], ["Zn", "4j", 0.5, 0, 0.3335]], "relaxed_in": "r²SCAN", "starting_structure": "a calculated one from the Alexandria database"}, "values": {"electron_phonon_coupling_lambda": null, "superconducting_temperature_K": null}, "ground_state": {"method": "r²SCAN", "program": "dft", "energy_above_hull_meV_per_atom": 7, "magnetic_order": "none"}, "notes_on_the_results": {"notes": ["No value is given. In r²SCAN it has an imaginary harmonic phonon, of 1.0i meV at q = (0, 0, 1) in the reciprocal axes of the cell that is given, which is small enough to be an error of the meshes or the functional. In that phonon, Zn has 56% of the atoms' mean square displacement, La 27% and Mg 17%. That displacement is 100% along a. Of the mean square motion between Zn and its nearest neighbours (La), 4% is along the bonds and the rest across them. The interpolated phonons have a larger imaginary one, of 2.0i meV, which may be a real instability or the interpolation's fault. There were 2 runs, in which the phonons' mesh, the k-points and the Fermi surface's mesh stood for supercells of the following widths. At 16, 32 and 96 Å, some phonons came out imaginary between the calculated wavevectors. At 19, 37 and 111 Å, a calculated phonon was imaginary, at 1.0i meV. No larger mesh was tried, by our limits on a calculation's memory and time."]}, "run_times": {"this_property": ["r²SCAN single point, 2 runs (12 atoms): 11 s (24 k-points) and 34 s (243 k-points) on 4 vCPUs (Intel Xeon).", "r²SCAN relaxation (12 atoms, 135 k-points, 2 steps): 10 s on 16 vCPUs (Intel Xeon).", "r²SCAN DFPT electron–phonon coupling with its ground state, Boltzmann resistivity and Eliashberg equations, completed despite an imaginary phonon, 2 runs (12 atoms): 96 min (72 k-points, 9-point q-mesh, 1,944-point fine k- and q-mesh) and 2.7 h (128 k-points, 16-point q-mesh, 3,456-point fine k- and q-mesh) on 60 vCPUs (Intel Xeon).", "Together these used 258 vCPU-hours."]}}